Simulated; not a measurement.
{"property": "XPS core-level shifts at a defect", "host": "bixbyite Y₂O₃", "formula": "Y2O3", "space_group": "Ia-3", "defect": "Ni on a site of Y", "symbol": "Ni_Y(+1)", "charge": 1, "series": ["Core-level shifts of the host's atoms around a guest on a site of Y in bixbyite Y₂O₃"], "method": "Every value is calculated by DFT, and not measured, in the plane-wave PAW program VASP 6.6.1. The cell has 160 sites, on a lattice from r²SCAN in our DFT code, with one mean-value k-point, a cutoff of 410 eV, a finer grid for the density than usual and the PAW files Ni, O and Y_sv. The start is the lowest state of this charge in an earlier search of many sites, shapes and spins, in r²SCAN and HSE06. Its relaxation is in the meta-GGA r²SCAN, as a closed shell. That state's bonds, charges and core levels are used to choose at most three atoms, within 5.5 Å of the defect. On that structure, r²SCAN, the screened hybrid HSE06 and the GGA PBEsol give each one's binding energy as the difference of two total energies (ΔSCF), without and with a whole core hole. Its electron leaves the cell, the valence electrons relax, and the atoms and the other core electrons are held. The hole has no spin, and there is no spin–orbit coupling. Such an energy holds a constant of the PAW file, so only its shift is given, from a reference in the same supercell. Our own code aligns each cell with the perfect one by its far atoms' core levels, and takes out the potential of a charged defect's images, as Kumagai and Oba's point charges (Phys. Rev. B 89, 195205) in the crystal's calculated static permittivity. Bader charges are from critic2, with the smooth valence density summed in the whole density's basins, so they can differ from all-electron ones. The warm-ups start from neutral atoms' density, which in a charged cell draws a harmless warning from VASP's mixer (BRMIX).", "definitions": "A positive shift is to a higher binding energy. It's that between two peaks of one sample, with one Fermi level, in the limit of few defects. A defect that moves the Fermi level also moves all the peaks together, which isn't counted. A charged defect's own potential is counted, with no screening by free carriers or by a nearby defect of the other sign. The initial-state part is from the Kohn–Sham core level in the ground state, and the screening part is the rest, which is negative where the electrons screen the hole better than at the reference. The final state is the one that an SCF with a closed shell reached, and there are no satellites, widths or intensities. Few atoms lie beside a dilute defect, so a shift doesn't show that its peak could be seen. A small v is a vacancy.", "lab_check": "This method missed its lab check, whose mark was a mean miss of 25%. On 36 shifts of a host's atom with one or two known bonds changed, r²SCAN's mean miss was 0.63 eV, or 56% of the measured shifts' mean size (59% in HSE06 and 52% in PBEsol). Of the 34 that were measured at 0.3 eV or more, it gave 33 the right sign and 1 almost no shift, but it gave the smaller shift of Si–H in silicon the wrong sign. All are lines of O, C, Si, Ge or As, so no metal's line was checked, and none was measured at a lone defect in a bulk crystal. They are of the same bond at a surface, at an interface or in a film, where its strain, screening and charge differ. Our shift was too large in 13 of the 14 where our defect was charged (mostly O–H), and too small in 15 of the 22 where it was neutral. On 6 shifts between two forms of a guest, mostly in heavily doped or implanted samples, r²SCAN's mean miss was 2.55 eV (89%), with every sign right. Most of that miss is from two shifts in SiO₂ between forms of opposite charge, which it made about 2.5 times too large.", "known_error": "In our tests in r²SCAN, a cell about twice as large moved 35 shifts at 16 charged defects by a mean 0.02 eV (1.5% of their mean size) and at most 0.08, and 12 shifts at 6 neutral ones by a mean 0.04 eV (6%) and at most 0.15, at a deep defect in silicon. A cutoff of 600 eV with harder PAW files for the light elements moved 20 shifts by a mean 0.01 eV (0.7%). Like atoms' core levels in the perfect cells differ by up to 0.04 eV, and mostly by under 0.01, so a shift of under 0.1 eV means little. Searching 47 defects again, with three times the random moves, found a state that was over 0.1 eV lower at 5 of their 154 stable charges (3%), all in oxides.", "notes": ["Ni's own line isn't given, as this defect is the reference for Ni's other forms in this crystal."], "lines": [{"line": "O 1s", "atom": "O5", "which": "the O whose bonds the defect changes most, or one of several such, which is on or near a site of its own, 2.0 Å from the nearest part of the defect", "neighbours_in_r²SCAN": "1 Ni at 1.99 Å and 3 Y at 2.33 to 2.36 Å", "Bader_charge_in_r²SCAN_e": -1.25, "against": "the line of O in the perfect crystal", "shift_eV": {"r²SCAN": 0.19, "HSE06": 0.23, "PBEsol": 0.19}, "agreement_between_methods": "The three methods agree on the sign. They span 0.04 eV, or 20% of their mean size.", "parts_in_r²SCAN_eV": {"initial_state": 0.84, "screening": -0.65}, "alignment_and_images_included_in_r²SCAN_eV": 0.19, "reference_sites_in_r²SCAN": [{"neighbours": "4 Y at 2.25 to 2.33 Å", "Bader_charge_e": -1.47}]}, {"line": "Y 3d", "atom": "Y15", "which": "of the Y at and around the defect, the one with the largest initial-state shift, which is on or near a site of its own, 4.0 Å from the nearest part of the defect", "neighbours_in_r²SCAN": "6 O at 2.22 to 2.33 Å", "Bader_charge_in_r²SCAN_e": 2.2, "against": "the line of Y on the same kind of site in the perfect crystal", "shift_eV": {"r²SCAN": 0.29, "HSE06": 0.31, "PBEsol": 0.28}, "shift_from_the_mean_line_of_all_its_sites_eV": {"r²SCAN": 0.26, "HSE06": 0.28, "PBEsol": 0.25}, "agreement_between_methods": "The three methods agree on the sign. They span 0.03 eV, or 10% of their mean size.", "parts_in_r²SCAN_eV": {"initial_state": 0.35, "screening": -0.06}, "alignment_and_images_included_in_r²SCAN_eV": 0.18, "reference_sites_in_r²SCAN": [{"share": 0.25, "neighbours": "6 O at 2.28 Å", "Bader_charge_e": 2.21, "shift_from_the_mean_eV": 0.08}, {"is_this_atom's": true, "share": 0.75, "neighbours": "6 O at 2.25 to 2.33 Å", "Bader_charge_e": 2.2, "shift_from_the_mean_eV": -0.03}]}], "structure_in_r²SCAN": {"shape": "One Ni lies on a 6-fold site of Y, with 6 O at 1.99 Å. The site of Y that holds Ni is of kind 1 of 2, which has 6 O at 2.28 Å in the perfect crystal.", "largest_force_eV_per_Å": 0.02, "triplet_above_the_closed_shell_at_this_structure_and_k_point_eV": 0.98, "nearest_and_most_shifted_atoms": {"columns": "atom, x, y and z (Å from the defect's middle), Bader charge (e), and initial-state shift (eV; O 1s and Y 3d) from its own site in the perfect crystal, or for one of the defect's own atoms from its reference", "rows": ["Ni1 0.000 0.000 0.000 +1.46 –", "O2 -0.820 1.300 1.262 -1.25 +0.84", "O3 0.820 -1.300 -1.262 -1.25 +0.84", "O4 1.300 1.263 -0.820 -1.25 +0.84", "O5 -1.262 0.819 -1.300 -1.25 +0.84", "O6 1.263 -0.819 1.300 -1.25 +0.84", "O7 -1.300 -1.262 0.820 -1.25 +0.84", "Y8 -2.602 2.238 0.032 +2.20 +0.34", "Y9 2.602 -2.238 -0.032 +2.20 +0.34", "Y10 0.032 -2.602 2.239 +2.20 +0.34", "Y11 -0.032 2.602 -2.238 +2.20 +0.34", "Y12 -2.238 -0.032 2.602 +2.20 +0.34", "Y13 2.239 0.032 -2.602 +2.20 +0.34", "Y14 0.045 2.630 2.973 +2.20 +0.34", "Y15 -2.630 -2.973 -0.045 +2.20 +0.35", "Y16 -0.045 -2.630 -2.973 +2.20 +0.35", "Y17 2.630 2.974 0.045 +2.20 +0.35"]}, "primitive_cell_Å": ["5.3045 5.3045 5.3045", "5.3045 -5.3045 -5.3045", "-5.3045 5.3045 -5.3045"], "supercell_matrix": [[-1, 1, 0], [0, -1, 1], [1, 2, 1]], "nearest_image_Å": 15}, "run_times": ["r²SCAN relaxation in VASP, with core levels and a triplet's single point (160 atoms): 2,082 s on 16 vCPUs (AMD EPYC).", "r²SCAN relaxation of the perfect cell in VASP, with core levels (160 atoms): 748 s on 16 vCPUs (AMD EPYC).", "r²SCAN single point in VASP, and its Bader charges in critic2, 2 runs (160 atoms): 571 to 647 s each on 16 vCPUs (AMD EPYC).", "r²SCAN single points without a core hole and with each, in VASP, from a semilocal warm-up, 3 runs (160 atoms): 994 to 4,134 s each on 16 vCPUs (AMD EPYC, Intel Xeon).", "HSE06 single point without a core hole, in VASP, from a semilocal warm-up, 2 runs (160 atoms): 4,064 to 4,547 s each on 16 vCPUs (AMD EPYC).", "HSE06 single point with a core hole, in VASP, from a semilocal warm-up, 5 runs (160 atoms): 2,953 to 4,831 s each on 16 vCPUs (AMD EPYC, Intel Xeon).", "PBEsol single points without a core hole and with each, in VASP, from a semilocal warm-up, 3 runs (160 atoms): 345 to 2,380 s each on 16 vCPUs (AMD EPYC).", "PBEsol single point without a core hole, in VASP, from a semilocal warm-up (160 atoms): 372 s on 16 vCPUs (AMD EPYC)."]}